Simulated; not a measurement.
{"material": "amorphous SiO₂/largely crystalline HfO₂ with an oxide layer of 75% Ba and 25% Gd", "family": "dipole layers between amorphous silica and largely crystalline hafnia", "design": {"dopant": "Gd", "codopant": "Ba", "share": 75}, "added_cations_1e14_per_cm2": {"Ba": 5.44, "Gd": 1.81}, "method": "Learned potentials made this structure. NEP89 quenched the two films, and PET-MAD relaxed them, and then, with every mass set to 25 u, melted the middle of the stack at 5000 K, held it at 3200 K for 4.5 ps, cooled it to 1400 K in 9 ps and then to 100 K, and relaxed it. r²SCAN in VASP at 420 eV (PAW, Γ point, dipole correction) then relaxed it for up to 12 steps, towards 0.12 eV/Å. Atoms tagged 0 stayed where the potentials put them, and those tagged 2 moved as one body. A threshold shift is the vacuum step of a blank, which is the same stack with a layer of HfO₂, less this stack's. The learned potential is poor for open 4f shells, so it melted Y in place of Gd, and only the DFT relaxation tells the two apart. There Gd is trivalent, with its 4f electrons held in the core, so their levels are left out of the gap. Our DFT code has no PAW file of Eu, Gd or Yb with 4f in the core, so VASP calculated these cells. The undoped ones are our DFT code's.", "check_against_measurements": "This method missed its check: for six elements, differences between mean shifts were 0.32 V off, where 0.25 was allowed and predicting no change gives 0.44. That supports a large change's direction, and not its size. The other quantities are unchecked. No measured shift was compared for Ba. Measured with Gd alone, in other stacks: about −0.35 V from a cap of unknown dose, though +0.11 V without the gate's silicon overlayer (Caraveo-Frescas et al., Applied Physics Letters, 2012).", "limits": "There is no silicon channel, gate metal or fixed charge, and the layer was put at the interface by hand. The potentials have no explicit long-range electrostatics. PET-MAD's energies favour large dipoles more than r²SCAN's do, so it probably exaggerates differences between layers. The slab's free faces can set its gap. The melt's height is fixed by an assumed volume for each oxide, which the added thickness mostly repeats.", "note": "This is one small glass. Its step scatters from glass to glass by 0.6 to 1.2 V, depending on the layer, so only the mean of many is a prediction. A state's shares are of its weight inside VASP's PAW spheres, and another division would give other shares.", "zero_of_the_shifts": "The blank only adds HfO₂ to HfO₂, which should shift nothing, yet its vacuum step lies 0.26 ± 0.05 V from that of the stack with no layer, for an unknown cause. So the zero of these shifts is unsure by about that much, and those from the blank were mostly more negative than the measured ones.", "threshold_shift_of_all_cells_V": {"mean": -1.005, "standard_error": 0.079, "cells": 126, "mean_from_the_stack_with_no_layer": -0.74}, "r2SCAN": {"vacuum_step_hafnia_less_silica_eV": -0.138, "slab_gap_eV": 3.744, "highest_filled_state_shares": {"Si": 0.0, "O": 0.93, "Hf": 0.06, "Gd": 0.0, "Ba": 0.01}, "lowest_empty_state_shares": {"Si": 0.16, "O": 0.4, "Hf": 0.06, "Gd": 0.25, "Ba": 0.12}, "threshold_shift_V": -1.837, "largest_force_left_eV_per_angstrom": 0.096, "dopants": {"Ba": {"effective_coordination_number": 5.32, "oxygen_bond_angstrom": 2.68, "share_of_its_oxygens_on_Si": 0.61, "share_of_its_oxygens_on_Hf": 0.5}, "Gd": {"effective_coordination_number": 5.7, "oxygen_bond_angstrom": 2.298, "share_of_its_oxygens_on_Si": 0.5, "share_of_its_oxygens_on_Hf": 0.5}}, "Si_O_Si_bridges": 42, "oxygens_on_one_Si": 12, "O_O_bonds": 0}, "structure_from_the_learned_potentials": {"cell_angstrom": [10.5, 10.5, 30.0], "elements": "Si Si O O O Si O Si Si O O Si O O Si O O O O O O Si O O Si Si Si Si O O O Si O O O O Si O Si O O O O O Si O O O Si O O Si O Si O O Si O O O Si O Si O O O O O Si O Si O O O O Hf O Hf O Hf O O Hf O Hf Hf O O Hf O O O Hf O Hf O Hf O O O Hf O Hf O Hf Hf O Hf O O O O O O O O O O O O Hf O O O O Hf Hf O O Hf O O O Hf Hf Hf O Hf O O Hf O O O Gd O Ba O Ba Ba O Ba O Ba Gd Ba O O O O O", "tags": "01101100010001111011011010111101100111011111110010010011101000001100010021211111222212222112121221111122111221211121212122121212122221222111221111111111111111111", "positions_angstrom": [[5.265, 9.789, 6.381], [7.674, 5.708, 9.496], [1.175, 5.82, 13.402], [4.364, 3.748, 6.786], [8.748, 5.098, 10.618], [1.581, 4.346, 12.805], [2.082, 4.79, 7.436], [4.171, 7.804, 8.394], [0.012, 1.104, 7.108], [4.016, 9.664, 11.668], [4.382, 6.175, 8.114], [0.307, 8.926, 6.116], [2.952, 1.602, 7.591], [6.962, 9.946, 10.493], [8.435, 9.424, 10.756], [7.096, 7.46, 19.247], [7.224, 6.346, 13.304], [5.263, 8.869, 7.758], [9.798, 2.75, 11.063], [1.345, 0.245, 15.219], [6.665, 4.502, 8.907], [4.225, 8.024, 11.596], [1.807, 2.933, 9.316], [0.81, 10.486, 6.22], [2.083, 9.737, 14.213], [8.231, 9.89, 6.353], [1.419, 6.736, 14.702], [7.128, 7.314, 12.072], [3.209, 4.005, 12.651], [7.72, 1.536, 12.38], [0.596, 0.721, 8.606], [6.548, 2.1, 14.782], [0.774, 3.286, 13.674], [3.448, 6.298, 5.745], [4.139, 8.991, 5.455], [8.289, 8.541, 12.192], [2.965, 0.367, 11.714], [7.581, 2.258, 9.895], [2.056, 1.378, 8.924], [3.504, 7.11, 12.61], [9.29, 8.346, 9.907], [1.26, 8.309, 14.233], [6.937, 6.745, 10.54], [5.494, 2.944, 13.773], [10.129, 4.222, 10.488], [1.774, 10.454, 12.7], [1.498, 8.148, 5.325], [10.365, 4.466, 8.913], [8.576, 1.696, 11.048], [6.758, 9.815, 5.694], [2.825, 8.132, 7.536], [6.253, 3.162, 9.743], [8.307, 6.558, 8.206], [2.994, 7.885, 5.928], [4.128, 7.845, 9.993], [4.028, 1.529, 12.219], [4.531, 3.101, 12.466], [8.932, 0.849, 6.745], [2.622, 0.606, 10.183], [9.318, 9.075, 5.427], [3.603, 5.219, 7.006], [0.397, 2.699, 6.997], [4.455, 2.186, 7.392], [5.073, 0.924, 6.555], [5.46, 3.46, 11.161], [0.928, 4.646, 11.318], [5.297, 2.321, 8.791], [10.45, 8.149, 7.535], [1.056, 3.74, 8.106], [5.774, 8.232, 12.256], [9.045, 8.014, 8.364], [8.076, 9.159, 7.786], [2.177, 5.745, 24.615], [2.757, 7.775, 17.58], [9.173, 5.744, 24.612], [1.748, 6.0, 17.372], [9.193, 4.586, 21.056], [3.758, 5.921, 20.59], [0.289, 6.34, 15.829], [7.415, 0.858, 20.581], [9.166, 2.935, 24.671], [2.172, 0.494, 24.621], [0.424, 1.786, 24.249], [0.428, 0.532, 22.665], [9.219, 3.334, 19.382], [9.179, 9.624, 23.152], [9.178, 0.496, 24.623], [0.423, 3.259, 22.863], [3.925, 7.034, 24.247], [7.842, 4.764, 18.905], [5.644, 5.069, 20.838], [5.674, 8.184, 24.674], [7.543, 5.925, 20.482], [5.67, 0.494, 24.608], [2.25, 8.566, 19.352], [7.432, 0.527, 22.665], [2.176, 4.372, 23.144], [8.004, 2.763, 14.981], [2.124, 4.567, 20.992], [9.15, 1.937, 20.824], [7.248, 0.53, 17.148], [5.724, 1.899, 20.479], [9.17, 4.37, 23.145], [7.411, 5.781, 22.665], [0.4, 6.004, 20.547], [3.885, 0.949, 20.5], [0.635, 9.843, 19.021], [5.668, 4.374, 23.148], [2.177, 2.936, 24.672], [5.768, 9.851, 20.96], [2.175, 8.187, 24.673], [0.353, 2.12, 18.843], [2.195, 9.923, 21.053], [8.873, 10.438, 16.398], [7.429, 8.505, 22.862], [0.305, 4.691, 18.989], [5.67, 5.742, 24.626], [9.217, 9.901, 20.982], [3.913, 0.525, 22.66], [9.233, 7.107, 20.719], [5.676, 9.616, 23.144], [5.667, 2.934, 24.672], [2.075, 7.156, 20.83], [3.926, 8.501, 22.854], [7.483, 10.09, 18.98], [3.92, 1.785, 24.241], [2.05, 3.371, 19.146], [3.922, 3.249, 22.847], [2.102, 1.935, 20.741], [7.424, 7.034, 24.249], [0.428, 8.505, 22.852], [0.429, 5.782, 22.66], [7.417, 3.254, 22.853], [0.459, 0.703, 20.523], [0.428, 7.038, 24.243], [2.176, 9.622, 23.146], [3.929, 5.778, 22.663], [5.678, 8.901, 19.122], [3.656, 2.205, 18.783], [3.231, 5.174, 18.777], [7.42, 1.788, 24.243], [9.18, 8.184, 24.675], [1.86, 3.875, 17.108], [0.578, 7.193, 18.776], [6.011, 0.082, 12.346], [3.83, 10.037, 19.04], [0.197, 2.323, 16.111], [6.606, 0.485, 14.434], [9.4, 10.402, 13.984], [5.622, 3.742, 18.256], [5.812, 9.54, 17.153], [4.879, 7.459, 14.939], [4.336, 7.594, 19.769], [3.605, 0.545, 16.713], [9.253, 8.619, 19.175], [9.064, 4.876, 14.047], [9.372, 0.248, 10.92], [5.882, 1.997, 16.292], [7.834, 2.051, 18.478], [2.757, 6.276, 15.482], [3.649, 9.611, 14.471]]}, "structure_after_r2SCAN": {"cell_angstrom": [10.5, 10.5, 30.0], "elements": "Si Si O O O Si O Si Si O O Si O O Si O O O O O O Si O O Si Si Si Si O O O Si O O O O Si O Si O O O O O Si O O O Si O O Si O Si O O Si O O O Si O Si O O O O O Si O Si O O O O Hf O Hf O Hf O O Hf O Hf Hf O O Hf O O O Hf O Hf O Hf O O O Hf O Hf O Hf Hf O Hf O O O O O O O O O O O O Hf O O O O Hf Hf O O Hf O O O Hf Hf Hf O Hf O O Hf O O O Gd O Ba O Ba Ba O Ba O Ba Gd Ba O O O O O", "tags": "01101100010001111011011010111101100111011111110010010011101000001100010021211111222212222112121221111122111221211121212122121212122221222111221111111111111111111", "positions_angstrom": [[5.265, 9.789, 6.381], [7.657, 5.72, 9.5], [1.19, 5.952, 13.451], [4.364, 3.748, 6.786], [8.737, 5.117, 10.609], [1.574, 4.477, 12.84], [2.082, 4.79, 7.436], [4.171, 7.804, 8.394], [0.012, 1.104, 7.108], [3.958, 9.702, 11.714], [4.382, 6.175, 8.114], [0.307, 8.926, 6.116], [2.952, 1.602, 7.591], [6.991, 9.993, 10.469], [8.459, 9.456, 10.751], [7.027, 7.872, 19.334], [7.217, 6.433, 13.334], [5.263, 8.869, 7.758], [9.844, 2.773, 11.028], [1.27, 0.418, 15.254], [6.665, 4.502, 8.907], [4.203, 8.074, 11.607], [1.814, 2.937, 9.315], [0.81, 10.486, 6.22], [2.028, 9.928, 14.246], [8.231, 9.89, 6.353], [1.402, 6.921, 14.723], [7.111, 7.368, 12.073], [3.187, 4.096, 12.621], [7.804, 1.547, 12.408], [0.596, 0.721, 8.606], [6.509, 2.23, 14.786], [0.773, 3.43, 13.734], [3.448, 6.298, 5.745], [4.139, 8.991, 5.455], [8.278, 8.587, 12.184], [2.936, 0.43, 11.721], [7.581, 2.274, 9.934], [2.056, 1.378, 8.924], [3.511, 7.163, 12.648], [9.291, 8.353, 9.904], [1.236, 8.483, 14.223], [6.925, 6.76, 10.548], [5.476, 3.043, 13.734], [10.132, 4.266, 10.497], [1.731, 10.612, 12.717], [1.498, 8.148, 5.325], [10.365, 4.466, 8.913], [8.625, 1.716, 11.055], [6.758, 9.815, 5.694], [2.825, 8.132, 7.536], [6.256, 3.168, 9.744], [8.307, 6.558, 8.206], [2.994, 7.885, 5.928], [4.108, 7.887, 9.993], [3.999, 1.611, 12.18], [4.498, 3.182, 12.437], [8.932, 0.849, 6.745], [2.641, 0.599, 10.164], [9.318, 9.075, 5.427], [3.603, 5.219, 7.006], [0.397, 2.699, 6.997], [4.455, 2.186, 7.392], [5.073, 0.924, 6.555], [5.447, 3.503, 11.137], [0.889, 4.752, 11.357], [5.297, 2.321, 8.791], [10.45, 8.149, 7.535], [1.056, 3.74, 8.106], [5.763, 8.301, 12.227], [9.045, 8.014, 8.364], [8.076, 9.159, 7.786], [2.143, 6.19, 24.664], [2.722, 8.14, 17.606], [9.139, 6.19, 24.661], [1.706, 6.346, 17.446], [9.159, 5.012, 21.108], [3.719, 6.324, 20.642], [0.256, 6.579, 15.85], [7.388, 1.265, 20.687], [9.132, 3.38, 24.72], [2.138, 0.939, 24.67], [0.39, 2.231, 24.298], [0.394, 0.978, 22.714], [9.19, 3.758, 19.434], [9.145, 10.068, 23.201], [9.144, 0.941, 24.672], [0.389, 3.704, 22.912], [3.891, 7.479, 24.296], [7.799, 5.174, 18.971], [5.607, 5.485, 20.886], [5.64, 8.629, 24.723], [7.511, 6.343, 20.543], [5.636, 0.939, 24.657], [2.227, 8.946, 19.392], [7.398, 0.972, 22.714], [2.142, 4.817, 23.193], [7.996, 2.835, 14.972], [2.098, 4.983, 21.048], [9.085, 2.366, 20.86], [7.249, 0.884, 17.244], [5.703, 2.294, 20.465], [9.136, 4.815, 23.194], [7.377, 6.226, 22.714], [0.364, 6.42, 20.609], [3.835, 1.334, 20.555], [0.637, 10.259, 19.076], [5.634, 4.819, 23.197], [2.143, 3.381, 24.721], [5.708, 10.277, 21.041], [2.141, 8.632, 24.722], [0.325, 2.518, 18.945], [2.171, 10.334, 21.1], [8.835, 10.6, 16.569], [7.395, 8.95, 22.911], [0.282, 5.093, 19.057], [5.636, 6.187, 24.675], [9.193, 10.334, 21.029], [3.879, 0.97, 22.709], [9.202, 7.52, 20.729], [5.641, 10.061, 23.193], [5.633, 3.38, 24.721], [2.041, 7.56, 20.877], [3.892, 8.946, 22.904], [7.416, 10.53, 19.083], [3.886, 2.23, 24.29], [2.015, 3.755, 19.22], [3.888, 3.694, 22.896], [2.074, 2.342, 20.812], [7.39, 7.479, 24.298], [0.394, 8.95, 22.901], [0.395, 6.227, 22.709], [7.383, 3.7, 22.902], [0.433, 1.108, 20.584], [0.394, 7.483, 24.292], [2.142, 10.067, 23.195], [3.895, 6.223, 22.712], [5.629, 9.314, 19.22], [3.587, 2.562, 18.83], [3.195, 5.555, 18.827], [7.386, 2.233, 24.292], [9.146, 8.629, 24.724], [1.786, 4.218, 17.188], [0.571, 7.579, 18.819], [6.007, 0.174, 12.33], [3.791, 10.422, 19.098], [0.194, 2.502, 16.252], [6.529, 0.615, 14.447], [9.315, 10.464, 14.133], [5.598, 4.041, 18.369], [5.787, 9.922, 17.26], [4.84, 7.728, 15.034], [4.282, 7.995, 19.815], [3.59, 0.822, 16.736], [9.217, 9.044, 19.164], [9.078, 4.997, 14.115], [9.41, 0.271, 10.883], [5.846, 2.245, 16.297], [7.9, 2.485, 18.394], [2.734, 6.529, 15.549], [3.6, 9.831, 14.502]]}, "run_times": ["melt and quench of 2 cells with the learned potential PET-MAD, 64 runs (161 atoms): 1,948 to 7,378 s each on 4 vCPUs (AMD EPYC, Intel Xeon).", "r²SCAN relaxation in VASP, 126 runs (161 atoms): 1,208 to 7,001 s each on 16 vCPUs (AMD EPYC, Intel Xeon).", "HSE06 single point in VASP, 4 runs (161 atoms): 1,937 to 2,268 s each on 16 vCPUs (AMD EPYC)."]}